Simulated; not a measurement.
{"formula": "Sc2Rh5Ga", "space_group": "Pbam", "property": "relaxed structure and formation energy", "method": {"name": "r²SCAN", "program": "dft", "known_error": "On alloys and other crystals with few anions or none in our tests, it missed measured formation enthalpies by 0.05 eV per atom and volumes by 1.5% on average. Its competing phases and elements may have used any of our builds. Put on one zero, their energies agreed within 0.13 meV per atom in nine of ten, but about one magnetic run in fifty ended in another state."}, "notes": ["A learned potential took the relaxation's first steps, and DFT finished it. No distortion of lower symmetry was looked for, except any that an order of spins or orbitals brings, so the crystal may be unstable against one.", "The hull is built from a list of measured and predicted phases of these elements, in the same method. Most of those were relaxed by a learned potential and then loosely by DFT, which in a few left the potential's cell as it was.", "In our tests the cohesive energies of 22 transition metals missed by 0.4 eV per atom on average, and a compound carries its elements' errors in proportion.", "The states at the Fermi level are averaged over about 0.1 eV.", "A label such as Rh1 counts that element's sites, in the structure's order.", "The formation energy is relative to hcp Sc (ferromagnetic in r²SCAN, unlike the real metal; the moments lower that metal by about 40 meV per Sc atom), fcc Rh and α-Ga.", "Our list of phases has no other structure of this formula, so none was compared."], "values": {"formation_energy_eV_per_atom": -0.82, "energy_above_hull_meV_per_atom": 22, "cohesive_energy_eV_per_atom": 5.58, "band_gap_eV": 0.0, "states_at_fermi_level_per_eV_per_atom": 0.68, "unenhanced_sommerfeld_coefficient_mJ_per_K2_per_mol_of_atoms": 1.61, "density_g_per_cm3": 9.44, "volume_Å3_per_atom": 14.83, "magnetic_order": "none", "dimensions_of_bonding": 3, "is_polar": false, "nearest_neighbours_Å": {"Rh–Ga": 2.56, "Sc–Rh": 2.71}, "neighbours": {"Sc": "10 Rh at 2.71 to 2.75 Å and 2 Ga at 3.05 Å [cuboctahedron]", "Rh1": "4 Sc at 2.71 Å, 6 Rh (2 at 2.71 and 4 at 2.90 Å) and 2 Ga at 2.72 Å [cuboctahedron]", "Rh2": "2 Ga at 2.56 Å, 4 Sc (2 at 2.71 and 2 at 2.75 Å) and 7 Rh at 2.86 to 3.11 Å", "Rh3": "1 Ga at 2.71 Å, 7 Rh at 2.71 to 2.89 Å and 4 Sc (2 at 2.72 and 2 at 2.73 Å) [cuboctahedron]", "Ga": "8 Rh (4 at 2.56, 2 at 2.71 and 2 at 2.72 Å) and 4 Sc at 3.05 Å [cuboctahedron]"}, "shortest_distances_of_other_pairs_Å": {"Sc–Sc": 3.58}, "lowest_mixture_of_other_formulas": [{"formula": "ScRh3", "space_group": "Pm-3m", "share_of_atoms": 0.5, "formation_energy_eV_per_atom": -0.646, "structure_is_from": "the Materials Project"}, {"formula": "ScRh2Ga", "space_group": "Fm-3m", "share_of_atoms": 0.5, "formation_energy_eV_per_atom": -1.038, "structure_is_from": "the Materials Project"}], "energy_above_that_mixture_meV_per_atom": 22}, "structure": {"cell": {"a": 5.434, "b": 10.742, "c": 4.064}, "sites": [["Sc", "4g", 0.1842, 0.1384, 0], ["Rh", "2b", 0, 0, 0.5], ["Rh", "4g", 0.1879, 0.3906, 0], ["Rh", "4h", 0.0678, 0.7497, 0.5], ["Ga", "2d", 0, 0.5, 0.5]], "relaxed_in": "r²SCAN", "before_relaxation": {"source": "a calculated one from the Alexandria database", "space_group": "Pbam", "cell": {"a": 5.48, "b": 10.804, "c": 4.111}, "sites": [["Sc", "4g", 0.1832, 0.1382, 0], ["Rh", "2b", 0, 0, 0.5], ["Rh", "4g", 0.1878, 0.3903, 0], ["Rh", "4h", 0.0688, 0.7486, 0.5], ["Ga", "2d", 0, 0.5, 0.5]]}}, "notes_on_the_results": {"notes": ["No lower state came from starting with parallel or opposed spins."]}, "run_times": {"relaxation_and_ground_state": ["The learned potential PET-MAD, first guess at the structure, which DFT may not use (16 atoms): 29 s on 4 vCPUs (AMD EPYC).", "r²SCAN single point, 2 runs (16 atoms): 25 s (140 k-points, light settings) and 32 s (48 k-points, spin-polarised) on 4 vCPUs (Intel Xeon).", "r²SCAN single point, 11 runs (16 atoms): from 13 s to 28 s (both of those: 140 k-points, spin-polarised, light settings) on 16 vCPUs (Intel Xeon), summing to 3.5 min.", "r²SCAN relaxation (16 atoms, 168 k-points, 7 steps): 26 s on 16 vCPUs (Intel Xeon).", "r²SCAN single point with band energies (16 atoms, 180 k-points, bands at 183 k-points): 26 s on 16 vCPUs (Intel Xeon).", "Together these used 75 vCPU-minutes."]}}